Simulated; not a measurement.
{"formula": "TiNbNi2", "space_group": "P4/mmm", "property": "orbital make-up of the electronic states", "method": {"name": "r²SCAN, with Löwdin's projections of the states", "program": "our DFT code", "known_error": "In our tests on 61 crystals, our DFT code and VASP agreed within 0.05 eV on a centre and 1 point on a share nine times in ten, but another choice of orbitals often changes a share by 10 to 60% of itself, and typically moves a centre by 0.1 eV, or by 0.3 for an early metal's d and 0.7 for a metal's p."}, "notes": ["Our DFT code projects the states on free atoms' orbitals, made orthogonal by Löwdin's method, and our own script averages over energy, so counts and shares are approximate.", "A shell's centre is the mean energy of the middle 80% of its filled states, over all its element's atoms, and its marks are the means around their 10% and 90% points. Its count includes its share of the bonds, so a formally empty shell has one too.", "Energies are from the Fermi level, and states are counted down to −12 eV, or −17 for Ti 3d and Nb 4d. A shell may have gaps between its marks, so its centre is a mean and needn't be a level. Weight in a distant band can pull a mark far out, and the centre too.", "Densities of states are of both spins, and are converged to about 5%, except beside narrow peaks and in dips. Those at the Fermi level are averaged over about 0.1 eV, so beside a steep edge they take in its tail.", "The rest of the states lies in shells that aren't named, such as most elements' outer s, or in no orbital, as between the atoms. Most metals' empty p shells aren't projected on, so their neighbours' counts and shares take in part of that weight."], "values": {"filled_shells": {"Ti 3d": {"electrons_per_atom": 3.0, "centre_eV": -2.72, "lower_mark_eV": -4.5, "upper_mark_eV": -0.5}, "Nb 4d": {"electrons_per_atom": 4.3, "centre_eV": -2.26, "lower_mark_eV": -4.4, "upper_mark_eV": -0.4}, "Ni 3d": {"electrons_per_atom": 8.8, "centre_eV": -2.58, "lower_mark_eV": -3.8, "upper_mark_eV": -1.2}}, "states_at_the_fermi_level_per_eV_per_atom": 0.81, "mean_states_per_eV_per_atom_in_ranges_from_the_fermi_level": {"−1.5 to 0 eV": 0.91, "−0.3 to 0 eV": 0.73, "0 to 0.3 eV": 1.22, "0 to 1.5 eV": 1.06}, "shares_at_the_fermi_level_percent": {"Ni 3d": 33, "Nb 4d": 31, "Ti 3d": 21, "the rest": 15}, "states_at_the_fermi_level_per_eV_per_atom_of_its_element": {"Ti 3d": 0.69, "Nb 4d": 1.01, "Ni 3d": 0.53}}, "structure": {"cell": {"a": 2.917, "c": 6.457}, "sites": [["Ti", "1a", 0, 0, 0], ["Nb", "1b", 0, 0, 0.5], ["Ni", "2h", 0.5, 0.5, 0.2149]], "relaxed_in": "r²SCAN", "starting_structure": "a calculated one from the Alexandria database"}, "ground_state": {"method": "r²SCAN", "program": "our DFT code", "energy_above_hull_meV_per_atom": 90, "magnetic_order": "none"}, "notes_on_the_results": {"notes": ["Within 1.5 eV of the Fermi level the density of states, per eV and atom and averaged over about 0.1 eV, is highest (1.45) at +0.25 eV. Within 1.5 eV of the Fermi level it is lowest (0.54) at the lower end of that range."]}, "run_times": {"this_property": ["Our DFT code, r²SCAN single point with density of states (4 atoms, 864 k-points, 4,840-point k-mesh for the density of states): 23 s on 4 vCPUs (AMD EPYC)."]}}